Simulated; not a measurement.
{"material": "amorphous Si₇₀K₃₀ oxide", "nominal_atomic_percent": {"K": 11.76, "O": 60.78, "Si": 27.45}, "how_its_cells_were_made": "The learned potential PET-MAD-S 1.6 cooled 6 melts of about 102 atoms (starting temperature 3500 to 4400 K) at 77 to 96 K/ps, with its pressure corrected to DFT's, to 45% of their starting temperature, and then to 300 K in a few ps. VASP, in r²SCAN+rVV10 without spin, then relaxed each glass's atoms and volume at 0 K. Springs kept the hot anions from pairing. So fast a quench leaves more disorder than a real glass has, and the composition may really crystallise or unmix.", "cell": "Number 2 of 6. One cell's values scatter about the glass's.", "atoms_in_the_cell": {"K": 12, "O": 62, "Si": 28}, "structure": {"method": "A learned potential's quench, last relaxed in r²SCAN+rVV10 by our DFT code.", "cubic_cell_side_angstrom": 12.116, "positions_angstrom": {"K": [[5.72, 6.52, 1.25], [8.5, 7.49, 3.14], [9.62, 0.09, 0.3], [7.05, 1.82, 9.75], [3.99, 9.03, 4.3], [11.23, 2.01, 9.07], [9.04, 5.19, 6.84], [11.92, 3.6, 4.73], [3.17, 11.98, 10.24], [5.37, 2.53, 4.64], [11.89, 6.95, 4.3], [1.41, 0.04, 2.13]], "O": [[10.99, 9.53, 1.69], [11.62, 5.53, 6.5], [8.48, 10.05, 11.07], [5.15, 7.74, 10.69], [7.87, 11.37, 8.84], [9.62, 5.06, 4.0], [6.01, 7.41, 3.88], [6.97, 4.96, 3.66], [4.51, 2.77, 11.79], [0.76, 12.11, 9.61], [4.6, 9.97, 12.04], [4.49, 5.18, 4.09], [2.8, 4.37, 0.79], [10.95, 8.88, 6.68], [0.59, 1.13, 4.39], [2.37, 6.95, 3.77], [8.07, 3.07, 4.99], [1.34, 6.44, 10.79], [4.05, 7.31, 6.61], [11.45, 1.58, 11.91], [10.11, 1.44, 4.98], [10.17, 8.23, 11.63], [3.37, 2.24, 2.11], [3.55, 10.67, 2.32], [10.28, 11.5, 9.72], [0.26, 4.08, 11.44], [9.27, 2.56, 7.32], [4.58, 0.36, 0.64], [7.77, 0.73, 6.03], [1.98, 2.17, 11.66], [2.17, 4.26, 3.43], [5.32, 12.08, 8.94], [8.81, 10.37, 5.97], [8.69, 10.38, 2.53], [7.78, 7.68, 10.32], [0.34, 4.82, 8.96], [9.46, 9.18, 8.76], [6.24, 6.93, 8.39], [11.27, 11.34, 5.73], [10.88, 11.74, 3.18], [1.64, 6.68, 7.76], [11.26, 7.14, 8.58], [12.01, 9.62, 9.05], [6.22, 10.8, 1.79], [0.79, 2.91, 1.68], [2.59, 8.84, 10.63], [6.12, 9.47, 9.06], [4.14, 5.31, 7.84], [7.77, 1.87, 0.08], [7.8, 8.06, 0.8], [6.19, 5.77, 6.06], [7.82, 0.7, 2.51], [5.92, 2.35, 1.95], [0.61, 8.21, 0.36], [2.49, 5.2, 5.77], [6.34, 10.76, 6.81], [10.44, 9.33, 4.21], [3.26, 7.54, 0.36], [2.65, 4.27, 10.27], [6.87, 11.09, 4.3], [11.78, 10.44, 11.51], [8.38, 3.24, 2.36]], "Si": [[11.38, 9.08, 0.17], [9.0, 10.51, 9.59], [5.27, 6.36, 7.25], [7.36, 11.3, 2.77], [3.04, 3.41, 11.58], [11.33, 0.44, 4.6], [2.94, 6.12, 7.01], [7.54, 2.07, 1.61], [4.64, 1.9, 1.09], [6.29, 10.98, 8.45], [6.36, 7.99, 9.62], [2.89, 5.54, 4.2], [1.85, 7.71, 11.6], [0.44, 2.61, 0.07], [8.39, 4.11, 3.74], [11.86, 11.0, 9.95], [1.13, 4.91, 10.36], [8.51, 8.46, 11.6], [10.36, 10.02, 5.71], [0.11, 6.02, 7.84], [7.47, 11.28, 5.8], [8.87, 1.96, 5.93], [10.94, 8.69, 8.31], [2.27, 3.46, 2.05], [10.26, 10.28, 2.89], [5.91, 5.95, 4.41], [4.67, 10.94, 1.28], [4.01, 8.62, 11.44]]}}, "density": {"method": "The volume that VASP's r²SCAN+rVV10 gave after the learned potential's quench.", "known_error": "It was 4% from the measured density (root mean square) in 45 oxide glasses and dense films.", "caution": "Some of these results are doubtful; see the notes after them.", "g_per_cm3": 2.1, "notes_on_the_results": {"caution": ["In this cell, 9.4% of the volume lies over 2.2 Å from any atom, where another cell of this glass has 3%. Such holes can put the density, the conductivity and the dielectric constants far under a dense film's."]}}, "thermal_conductivity": {"method": "Calculated by the harmonic theory of Allen and Feldman, in r²SCAN+rVV10 without spin, by our plane-wave PAW DFT code. That relaxed the cell's atoms again at its volume, to 0.003 eV/Å, and found its force constants by perturbation theory, at 500 eV and Γ. They were interpolated to 4×4×4 wavevectors, with the long-ranged forces of the Born charges. A mode's diffusivity sums its couplings to the others by the heat flux, and we gave that sum's delta function a Gaussian's standard deviation of 1.3 meV, which is four spacings of the lower half of the modes. The modes have Bose–Einstein statistics, and the structure is frozen at every temperature. Anharmonicity, the long free paths of sound waves, any electrons' heat and a film's interfaces are left out.", "known_error": "It usually reads low, and it failed its check on films. For about 55 bulk oxide glasses at room temperature, it gave a median 0.8 of the measured value, and 0.65 to 1.1 for eight in ten. About a quarter of those were measured as diffusivities, which we multiplied by our own heat capacities. For 19 oxide and nitride films the median was 0.8 too, but that range was 0.5 to 1.6, and it predicted the changes between one laboratory's films no better than assuming none. In–Zn and In–Ga–Zn oxides read 0.45 to 0.75, and no oxide of Hf or Zr could be checked. Other temperatures are nearly unchecked, and the cold values can be much lower still, as Si₃N₄'s was at 100 K.", "cautions": ["Some of these results are doubtful; see the notes after them."], "at_300_k_w_per_m_k": 0.537, "along_x_y_and_z_at_300_k_w_per_m_k": [0.556, 0.466, 0.587], "by_temperature_w_per_m_k": {"100 K": 0.312, "150 K": 0.399, "200 K": 0.459, "250 K": 0.503, "300 K": 0.537, "400 K": 0.584, "500 K": 0.615, "600 K": 0.636}, "notes_on_the_results": {"cautions": ["In this cell, some interpolated modes away from Γ are imaginary, and are left out."]}}, "dielectric_response": {"method": "Perturbation theory in r²SCAN+rVV10 by our DFT code, on a shifted 2×2×2 mesh, with the ions' part from the harmonic modes at Γ. One soft mode can dominate that part in a cell.", "known_error": "These weren't themselves checked against measurements. In 356 oxide cells both constants were a median 2% above those of a method in VASP, whose static constant erred by about 25% against measured oxides. That one was 1.6 to 1.8 times too high for five of nine films with much La or Zr, and only 0.4 to 0.6 of the four highest measured constants, those of Nb₂O₅, SrTa₂O₆, LaLuO₃ and a bismuth borate.", "electronic_dielectric_constant": 2.07, "static_dielectric_constant": 9.26, "mean_born_charges_e": {"K": 1.15, "O": -1.55, "Si": 2.95}}, "run_times": ["r²SCAN+rVV10 relaxation, perturbation theory with a field and Allen–Feldman sums in our DFT code (102 atoms): 579 s on 16 vCPUs (AMD EPYC)."]}